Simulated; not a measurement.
{"fragment": "CO", "formula": "CO", "covered_by": "CO*, 10 in the cell, or 9.8 a nm²", "face": "Ru(0001)", "about": "Part of a network of reactions for the thermal atomic layer deposition of Ru on itself. The slab was cut from the crystal at rev-vdW-DF2's lattice (a = 2.711, c = 4.276 Å), and is 6.4 Å thick, with its lowest 50% of atoms held. In rev-vdW-DF2's tests of this slab with Cl, CO and an adatom, a finer k-mesh than the energies' moved an energy of adsorption by up to 0.01 eV (0.5%), a wider cell (where the site was the same) by 0.01 eV (0.6%), and more held layers by 0.07 eV (3.3%), where the percentages are of those energies' mean size.", "method": "Plane-wave PAW DFT in our DFT code. rev-vdW-DF2 made the structures and vibrations, from starts that learned potentials proposed, and r²SCAN+rVV10, optB88-vdW and RPBE are single points on those structures. optB88-vdW is close kin to rev-vdW-DF2, so their agreement shows little. RPBE has no dispersion, so it binds large fragments too weakly, to the slab and to each other. A star marks what is adsorbed. Energies are electronic, with no zero-point energy unless they say so. PET-MAD ran with D3 dispersion. The slab is Ru64, with its lowest 32 atoms held, in a cell of 1.02 nm² by 22.5 Å, with a dipole correction. Its k-mesh is 2×2 shifted for structures and 3×3 shifted for energies, which are extrapolated from a Gaussian smearing of 0.2 eV. Each energy had a search for lower electronic states. rev-vdW-DF2's also tested for a magnet, and the other methods have spin only where it found one. In a bond or a structure the slab's atoms are marked (s) and the layer's (l), and z is from the slab's highest atom under the layer alone. Atoms count as bonded within 1.22 times the sum of their covalent radii plus 0.1 Å, and hollows of different stacking aren't told apart. Wavenumbers are with the slab held still, so by the reduced mass the stretch of a bond to one of its atoms is too low, by up to about half where that atom is much the lighter. The layer is held still too, so the stretch of a heavy atom's bond to one of its light atoms can be several times too low. The layer's copies are spectators, and whatever the equation names is added to them. Every structure has that same count, which stay whole on the slab but are arranged anew, and its energy is taken against the layer alone, as its own search arranged it, which needn't be the lowest way. What is added can squeeze the spectators into the rest of a small cell, which can cost more than on a wide face at this coverage. Only a metal atom that is added, bare or in a complex, may bond to spectators, and not if one of its ligands is their like. Any other bond to one counts as another species, and so as another step. Whether such a layer would form, or last at a process's temperature, isn't tested here.", "the_layer_alone_in_rev-vdW-DF2": {"copies_by_their_bonds": {"C to 3 Ru": 7, "C to 1 Ru": 3}}, "known_errors": ["Against 9 binding energies of H, O and small molecules on Ru, Rh and Ir, derived from measurements, the mean absolute error was 0.33 eV (29% of the mean size) in rev-vdW-DF2, 0.49 (43%) in r²SCAN+rVV10, 0.33 (29%) in optB88-vdW and 0.29 (25%) in RPBE. In rev-vdW-DF2, all of them were too strong. RPBE's error is mostly that of NH₃ and two alkanes, which it binds too weakly or not at all. In rev-vdW-DF2, 7 differences between them of over 0.2 eV (0.61 on average) were 25% off, and 100% had the right sign. So rev-vdW-DF2 missed our pass mark (0.2 eV and 25%, with differences under 50% off and 85% right in sign). Trends between faces are barely tested. No measured case had a halogen, a precursor or a large ligand, or was on Mo or a compound.", "That check is of clean faces. Among spectators only two values were checked, water's binding among O on Ru and CO's barrier to burning among O on Rh (with 0.44 of a layer, against the measured 0.5), and the mean absolute error was 0.18 eV (20% of the mean size) in rev-vdW-DF2, 0.33 (37%) in r²SCAN+rVV10, 0.18 (21%) in optB88-vdW and 0.27 (30%) in RPBE. These are too few for a pass.", "A lower arrangement may exist. A fragment that is no step's reactant has seldom had such a start.", "Of 161 random states and tops on covered faces, a search twice as long from another seed found one lower by over 0.1 eV for 29 (18%), by 1.12 eV at most, and only a higher one for 25. It found one for 1 of the 2 that had none.", "In 14 random cases with no spin in the narrower cells, VASP's r²SCAN+rVV10 gave the saddles' heights over their two ends within 0.008 eV of this program's on average (1.0% of their mean size), and 0.04 eV at worst."], "search": "The learned potential PET-MAD relaxed 56 starts, and then 32 changes to the lowest. Another learned potential relaxed the lowest again. DFT relaxed 5 of the proposed structures.", "reaction": "CO(g) → CO*", "its_energy_eV": {"covered": {"rev-vdW-DF2": -1.74, "r²SCAN+rVV10": -1.84, "optB88-vdW": -1.66, "RPBE": -0.94, "range": "0.90 eV, 58% of their mean size (0.18 eV without RPBE)", "signs": "agree"}, "clean": {"rev-vdW-DF2": -2.03, "r²SCAN+rVV10": -2.22, "optB88-vdW": -1.99, "RPBE": -1.65}}, "rise_from_the_clean_face_eV": {"rev-vdW-DF2": 0.29, "r²SCAN+rVV10": 0.38, "optB88-vdW": 0.32, "RPBE": 0.7, "range": "0.41 eV, 97% of their mean size (0.09 eV without RPBE)", "signs": "agree"}, "in_rev-vdW-DF2": {"bonded": "C to 3 Ru", "bonded_on_the_clean_face": "C to 1 Ru", "bonds_to_the_slab_Å": {"C1–Ru(s)": [2.11, 2.13, 2.26]}, "own_bonds_Å": {"C1–O2": 1.18}, "bader_charge_e": -0.35, "bader_charges_e": {"C1": 0.66, "O2": -1.01}, "work_function_eV": {"the_layer_alone": 6.91, "with_it": 7.03}, "wavenumbers_cm-1": "129 185 261 291 337 1774", "to_the_nearest_spectators_Å": ["C1–C(l) 2.92", "C1–C(l) 2.96", "C1–C(l) 3.21"], "structure_Å": "C1 0.00 0.00 1.45; O2 -0.02 0.09 2.63; Ru(s) -1.39 -0.68 -0.01; Ru(s) 1.36 -0.68 -0.01; Ru(s) -0.01 1.70 -0.03; C(l) 2.45 -1.58 1.54; C(l) -2.51 -1.57 1.54; C(l) 2.70 1.68 1.83"}, "run_times": ["a search for a fragment's layers with the learned potential PET-MAD (104 atoms): 2,716 s on 16 vCPUs (AMD EPYC).", "anneals by molecular dynamics, and relaxations with a learned potential, and not DFT (84 atoms): 67 s on one shared H100.", "relaxations with a learned potential, and not DFT, 2 runs (84 to 86 atoms): 2 to 3 s each on one shared H100.", "rev-vdW-DF2 relaxation of a slab in our DFT code, 9 runs (84 to 86 atoms): 60 to 271 s each on 16 vCPUs (AMD EPYC, Intel Xeon).", "rev-vdW-DF2 single point on a slab in our DFT code, with a search for lower electronic states, 3 runs (84 to 86 atoms): 22 to 300 s each on 16 vCPUs (AMD EPYC).", "a search for a fragment's poses with the learned potential PET-MAD (66 atoms): 100 s on 16 vCPUs (AMD EPYC).", "a search for a fragment's poses among spectators with the learned potential PET-MAD (86 atoms): 379 s on 16 vCPUs (Intel Xeon).", "r²SCAN+rVV10 single point on a slab in our DFT code, with a search for lower electronic states, 2 runs (84 to 86 atoms): 137 to 148 s each on 16 vCPUs (AMD EPYC).", "optB88-vdW single point on a slab in our DFT code, with a search for lower electronic states, 2 runs (84 to 86 atoms): 42 to 125 s each on 16 vCPUs (AMD EPYC, Intel Xeon).", "RPBE single point on a slab in our DFT code, with a search for lower electronic states, 2 runs (84 to 86 atoms): 32 to 79 s each on 16 vCPUs (AMD EPYC, Intel Xeon).", "rev-vdW-DF2 force constants of an adsorbate by finite differences in our DFT code (86 atoms): 247 s on 16 vCPUs (AMD EPYC)."]}